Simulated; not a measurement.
{"formula": "Cs4Ce3YSe8", "space_group": "R-3m", "property": "magnetic ground state among collinear orders", "method": {"name": "r²SCAN+rVV10", "program": "dft", "known_error": "On compounds of Ce, Yb and the actinides in our tests, it told rightly whether a magnet has a net moment or is an antiferromagnet in 29 of 41, and gave moments to 30 of 43 that have no magnetic order. Its competing phases and elements may have used any of our builds. Put on one zero, their energies agreed within 0.13 meV per atom in nine of ten, but about one magnetic run in fifty ended in another state."}, "notes": ["The moments are spins alone, and a site's is that within a sphere whose radius is about 0.4 of its atom's shortest bond.", "r²SCAN leaves the 4f electron of trivalent Ce at the Fermi level, which can make an insulator a metal. A partly filled 4f shell has several states in r²SCAN, and a calculation can end in one that is up to 0.1 eV per atom above the lowest.", "The moment on Ce is the spin alone, without the orbital moment, which opposes the spin and is usually larger."], "caution": "Some of these results are doubtful; see the notes after them.", "structure": {"cell": {"a": 8.716, "c": 24.954}, "sites": [["Cs", "3a", 0, 0, 0], ["Cs", "9e", 0.5, 0, 0], ["Ce", "9d", 0.5, 0, 0.5], ["Y", "3b", 0, 0, 0.5], ["Se", "6c", 0, 0, 0.2309], ["Se", "18h", 0.1624, 0.8376, 0.5632]], "relaxed_in": "r²SCAN+rVV10", "starting_structure": "a calculated one from the Alexandria database"}, "values": {"magnetic_order": "ferrimagnetic", "kind_of_order_is_decided_in_this_method": false, "net_moment_μB_per_formula_unit": 1.0, "magnetisation_T": 0.021, "site_moments_μB": {"Ce": [1.01, -1.01]}, "list_of_orders": [{"order": "spins opposed in 2/3 of the Ce–Ce pairs at 4.36 Å and 1/3 at 8.69 Å", "energy_meV_per_magnetic_atom": -0.4}, {"order": "the ground state's order (spins opposed in 2/3 of the Ce–Ce pairs at 4.36 Å and 2/3 at 8.69 Å)", "energy_meV_per_magnetic_atom": -0.2}, {"order": "spins opposed in none of the Ce–Ce pairs at 4.36 Å and all at 8.69 Å", "energy_meV_per_magnetic_atom": 0.0}, {"order": "parallel spins", "energy_meV_per_magnetic_atom": 0}]}, "ground_state": {"method": "r²SCAN+rVV10", "program": "dft", "energy_above_hull_meV_per_atom": 4}, "notes_on_the_results": {"notes": ["By their coarse meshes of k-points, the list's energies can be several meV off.", "The lowest orders that were compared lie within 1 meV per magnetic atom of each other, so in this method the crystal would order only below about 10 K, if at all, unless other pairs of spins couple more strongly.", "The magnetic order is undecided, since the lowest states are too close to rank with confidence. One of them has opposed spins and no net moment, and the values are for another. Spins are opposed in 2/3 of the Ce–Ce pairs at 4.36 Å.", "No state is clearly lower than this one, of those found from five collinear starts. The list's distances and energies, per Ce, are from rougher runs with fewer k-points, on the structure relaxed from parallel spins. With the full k-points, and relaxed only where that promised a gain, this state lies 0.2 meV per Ce below parallel spins. Relaxing this order promised next to no gain, so its structure is the one to which the parallel start relaxed. In the rougher runs, an opposed order at −0.4 meV per Ce has a gap in r²SCAN+rVV10 that is 0.05 eV wider than parallel spins'. The list leaves out the state without moments, which lies at +656.", "Beside the open 4f shell of trivalent Ce, the gap in r²SCAN+rVV10 usually opens at the 4f levels, and one of this size was typically a third of HSE06's in our tests."]}}